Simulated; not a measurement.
{"formula": "La4RuSe3", "space_group": "P2/c", "property": "orbital make-up of the electronic states", "method": {"name": "r²SCAN+rVV10, with Löwdin's projections of the states", "program": "our DFT code", "known_error": "In our tests on 61 crystals, our DFT code and VASP agreed within 0.05 eV on a centre and 1 point on a share nine times in ten, but another choice of orbitals often changes a share by 10 to 60% of itself, and typically moves a centre by 0.1 eV, or by 0.3 for an early metal's d and 0.7 for a metal's p."}, "notes": ["Our DFT code projects the states on free atoms' orbitals, made orthogonal by Löwdin's method, and our own script averages over energy, so counts and shares are approximate.", "A shell's centre is the mean energy of the middle 80% of its filled states, over all its element's atoms, and its marks are the means around their 10% and 90% points. Its count includes its share of the bonds, so a formally empty shell has one too.", "Energies are from the Fermi level, and states are counted down to −12 eV, or −17 for La 5d and Se 4p. A shell may have gaps between its marks, so its centre is a mean and needn't be a level. Weight in a distant band can pull a mark far out, and the centre too.", "Densities of states are of both spins, and are converged to about 5%, except beside narrow peaks and in dips. Those at the Fermi level are averaged over about 0.1 eV, so beside a steep edge they take in its tail.", "The rest of the states lies in shells that aren't named, such as most elements' outer s, or in no orbital, as between the atoms. Most metals' empty p shells aren't projected on, so their neighbours' counts and shares take in part of that weight.", "The d shell of La is wide enough to take in part of the neighbours' states, so its weight in the filled states and at the Fermi level can be too high.", "The f shell of La is empty in the free atom, so its count is mixed in from other states, and its weight in the filled states and at the Fermi level depends much on the projection.", "These states are calculated without spin–orbit coupling, which would split Se 4p."], "structure": {"cell": {"a": 7.64, "b": 8.595, "c": 7.371, "beta": 110.23}, "sites": [["La", "4g", 0.2287, 0.1135, -0.0038], ["La", "4g", 0.2334, 0.3522, 0.4762], ["Ru", "2e", 0, 0.1337, 0.25], ["Se", "2e", 0, 0.6204, 0.25], ["Se", "2f", 0.5, 0.3812, 0.25], ["Se", "2f", 0.5, 0.8743, 0.25]], "relaxed_in": "r²SCAN+rVV10", "starting_structure": "a calculated one from the Alexandria database"}, "values": {"filled_shells": {"La 5d": {"electrons_per_atom": 2.0, "centre_eV": -2.87, "lower_mark_eV": null, "upper_mark_eV": -0.2}, "La 4f": {"electrons_per_atom": 0.2, "centre_eV": -2.3, "lower_mark_eV": -4.0, "upper_mark_eV": -0.6}, "Ru 4d": {"electrons_per_atom": 7.4, "centre_eV": -2.05, "lower_mark_eV": -2.6, "upper_mark_eV": -1.6}, "Se 4p": {"electrons_per_atom": 4.5, "centre_eV": -4.06, "lower_mark_eV": -4.9, "upper_mark_eV": -3.1}}, "states_at_the_fermi_level_per_eV_per_atom": 0.56, "mean_states_per_eV_per_atom_in_ranges_from_the_fermi_level": {"−1.5 to 0 eV": 0.26, "−0.3 to 0 eV": 0.59, "0 to 0.3 eV": 0.71, "0 to 1.5 eV": 0.79}, "shares_at_the_fermi_level_percent": {"La 5d": 71, "La 4f": 7, "Se 4p": 5, "Ru 4d": 5, "the rest": 12}, "states_at_the_fermi_level_per_eV_per_atom_of_its_element": {"La 5d": 0.8, "La 4f": 0.077, "Ru 4d": 0.2, "Se 4p": 0.072}}, "ground_state": {"method": "r²SCAN+rVV10", "program": "our DFT code", "energy_above_hull_meV_per_atom": 18, "magnetic_order": "none"}, "notes_on_the_results": {"notes": ["Part of La 5d lies far down, among the s bands, which pull its lower mark down to −7.3 eV, so that isn't given as a value.", "Within 1.5 eV of the Fermi level the density of states, per eV and atom and averaged over about 0.1 eV, is highest (1.34) at the upper end of that range. Unaveraged, it is under 0.002, as in a gap or a very light band, from about −1.08 to −0.53 eV."]}, "run_times": {"this_property": ["Our DFT code, r²SCAN+rVV10 single point with density of states (16 atoms, 100 k-points, 720-point k-mesh for the density of states): 1.7 min on 16 vCPUs (AMD EPYC)."]}}